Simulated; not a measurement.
{"formula": "Ba2Sn4Bi5", "space_group": "C2/m", "property": "Bader charges", "method": {"name": "r²SCAN+rVV10, with Bader's analysis of the density", "program": "our DFT code", "known_error": "In our tests on over 100 crystals, our DFT code's and VASP's mean charges of an element differed by 0.01 e in the median, and by about 0.3 e at most, in perchlorates, where our DFT code's match a calculation with all the electrons."}, "notes": ["Sites are numbered by element in the order of the structure's list, and are given only where an element's atoms differ by 0.05 e or more.", "A Bader charge is not an oxidation state: in a salt it's usually smaller, and in an alloy it also counts how the atoms share the space.", "Our own script averages the atoms' charges, and gives any maximum of the density on a bond between two like atoms of a non-metal or metalloid to those atoms.", "Electrons between the atoms, as in an electride, count as an atom's unless the density has a maximum there.", "The values leave out spin–orbit coupling."], "structure": {"cell": {"a": 13.03, "b": 6.93, "c": 10.324, "beta": 125.21}, "sites": [["Ba", "4i", 0.2389, 0, 0.7414], ["Sn", "4i", 0.286, 0, 0.1209], ["Sn", "4i", 0.2854, 0, 0.4017], ["Bi", "2a", 0, 0, 0], ["Bi", "8j", 0.0361, 0.2391, 0.3064]], "relaxed_in": "r²SCAN+rVV10", "starting_structure": "a calculated one from the Alexandria database"}, "values": {"mean_charges_e": {"Ba": 1.28, "Sn": -0.24, "Bi": -0.32}, "charges_of_unlike_sites_e": {"Sn1": -0.28, "Sn2": -0.2, "Bi1": -0.12, "Bi2": -0.37}, "mean_basin_volumes_Å3": {"Ba": 30.5, "Sn": 32.9, "Bi": 37.7}}, "ground_state": {"method": "r²SCAN+rVV10", "program": "our DFT code", "energy_above_hull_meV_per_atom": 134, "magnetic_order": "none"}, "run_times": {"this_property": ["Our DFT code, r²SCAN+rVV10 single point with Bader charges (11 atoms, 245 k-points): 28 s on 16 vCPUs (AMD EPYC)."]}}